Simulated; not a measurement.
{"formula": "IrTeI", "space_group": "P2_1/m", "property": "refractive index and optical absorption", "method": {"name": "r²SCAN+rVV10 by independent particles, moved to HSE06's gap, without excitons, local fields, phonons or spin–orbit coupling", "program": "dft", "known_error": "In our tests on 54 crystals with direct gaps over 1.2 eV, it missed the refractive index measured below the gap by 3% on average, while Abbe numbers were about a quarter too high, and absorption near the edge was often only half the measured."}, "notes": ["The onsets share the error of HSE06's gap. In our tests on nine compounds of Pd, Pt or Ir without moments, none an oxide, fluoride or chloride, HSE06 missed the measured gap by 0.3 eV on average, either way.", "Coordinates of k are in the reciprocal axes of the conventional cell."], "caution": "Some of these results are doubtful; see the notes after them.", "structure": {"cell": {"a": 6.125, "b": 3.914, "c": 6.985, "beta": 91.29}, "sites": [["Ir", "2e", 0.0054, 0.25, 0.2412], ["Te", "2e", 0.782, 0.25, 0.9192], ["I", "2e", 0.2407, 0.25, 0.5863]], "relaxed_in": "r²SCAN+rVV10", "starting_structure": "a calculated one from the Alexandria database"}, "values": {"refractive_index_at_long_wavelengths": 3.41, "electronic_permittivity": 11.6, "refractive_index_at_589_nm": 4.15, "refractive_index_at_589_nm_by_polarisation": {"perpendicular to the bc plane": 3.58, "along c": 4.37, "along b": 4.46}, "birefringence_at_long_wavelengths": 0.558, "birefringence_at_589_nm": 0.878, "abbe_number": null, "onset_of_direct_absorption_at_1_per_μm_eV": 1.59, "onset_above_band_gap_eV": 0.21, "onset_of_direct_absorption_at_10_per_μm_eV": 1.76, "direct_absorption_at_589_nm_per_μm": 24, "efficiency_of_an_ideal_solar_cell_0.5_μm_thick_by_direct_absorption_percent": 26.0}, "ground_state": {"method": "r²SCAN+rVV10", "program": "dft", "energy_above_hull_meV_per_atom": 57, "magnetic_order": "none"}, "notes_on_the_results": {"notes": ["Every transition is moved up by 0.55 eV, which makes the least direct gap 1.54 eV, as in HSE06. The band gap in HSE06 is 1.38 eV, and without phonons nothing is absorbed between the two.", "The transition across r²SCAN+rVV10's least direct gap, at a point near k = (0.29, 0, −0.5), is weak: its Kane energy 2|p|²/m is 0.49 eV, as a mean over polarisations. The first transition at that point whose mean Kane energy is 1 eV or more lies 0.98 eV higher.", "Some polarisation reaches 1 per μm at 1.54 eV, and at 1.69 eV all of them do, a spread of 0.15 eV. The first polarisation lies along a and the last along b, 90° apart.", "Up to 9 eV, the mean ε₂, smoothed by 0.1 eV, has peaks of 14 at 2.7 eV and 9.5 at 5.5 eV.", "Light of 589 nm lies above the direct gap, so the index there is the real part of a complex one, which we haven't tested and which can change fast with the wavelength. The mean index doesn't rise from 656 nm to 486, where it is 4.30 and 4.20, so it has no Abbe number.", "Sunlight (AM1.5G) offers 33.6 mA/cm² above the band gap of 1.38 eV, of which a film 500 nm thick on a mirror, with no reflection at its front, absorbs 26.2 by direct transitions. With only the radiative loss of a perfect absorber with that gap, a film's efficiency would be 26.0%.", "Local fields would lower the index and the absorption most for light polarised perpendicular to its layers. In our tests on four layered semiconductors, that index less the one within the layers was 0.2 to 0.6 too high, so a large birefringence may be half the real one, and a small one many times too small or of the wrong sign. If p, d or f levels of Ir, Te and I form a band edge, spin–orbit coupling mixes them, which can brighten a weak or forbidden transition, though not one that parity forbids, and can shrink the spread between polarisations.", "Spin–orbit coupling, which is left out, narrows the least direct gap by 0.12 eV, and may move the onsets by as much.", "The remaining notes are on the crystal's structure and ground state.", "In our tests on compounds of Rh, Ir, Pd, Pt or Au with oxygen or a halogen, so narrow a gap in r²SCAN+rVV10 was typically 45 to 65% narrower than HSE06's, which may itself be too wide."]}, "run_times": {"this_property": ["HSE06 single point with band energies (6 atoms, 96 k-points, bands at 10 k-points): 35 s on 16 vCPUs (Intel Xeon).", "r²SCAN+rVV10 single point with independent-particle optics (6 atoms, 200 k-points, 100-point k-mesh for the optics, 91 bands, k·p interpolation between the k-points): 2.1 min on 4 vCPUs (Intel Xeon).", "r²SCAN+rVV10 single point with independent-particle optics (6 atoms, 200 k-points, 1 k-point for the optics, 20 empty bands): 51 s on 4 vCPUs (Intel Xeon).", "Together these used 21 vCPU-minutes."]}}